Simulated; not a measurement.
{"formula": "MnSbO2(PO4)", "space_group": "Pbcn", "property": "relaxed structure and formation energy", "method": {"name": "r²SCAN+U (U = 1.7 eV on Mn)", "program": "dft", "known_error": "On oxides and halides with a U in our tests, it missed measured formation enthalpies by 0.03 eV per atom and volumes by 1% on average. Its competing phases and elements may have used any of our builds. Put on one zero, their energies agreed within 0.13 meV per atom in nine of ten, but about one magnetic run in fifty ended in another state."}, "notes": ["A learned potential took the relaxation's first steps, and DFT finished it. No distortion of lower symmetry was looked for, except any that an order of spins or orbitals brings, so the crystal may be unstable against one.", "The values with spin–orbit coupling rest on a further run, with no atom moved and the spins started along c. All the others leave it out.", "The hull is built from a list of measured and predicted phases of these elements, in the same method. Most of those were relaxed by a learned potential and then loosely by DFT, which in a few left the potential's cell as it was.", "The energies of the metals with a U, and of O₂, F₂ and Cl₂, each have a shift that is fitted to measured formation enthalpies.", "A label such as O1 counts that element's sites, in the structure's order.", "The formation energy is relative to Mn's fitted energy, rhombohedral Sb, black P (measured enthalpies usually start from red P or else from white P, which lies higher) and O₂'s fitted energy.", "Our list of phases has no other structure of this formula, so none was compared.", "Its gap is called direct or indirect in the zone of the magnetic cell, which is twice as large as the crystal's primitive cell and folds its bands.", "In our tests on oxides of divalent Mn or Ni, the gap in r²SCAN with a U was mostly too narrow, by up to 1.8 eV.", "r²SCAN+U can choose the wrong magnetic order, or give one to a crystal that really has none."], "structure": {"cell": {"a": 4.805, "b": 17.529, "c": 4.588}, "sites": [["Mn", "4c", 0, 0.0691, 0.25], ["Sb", "4c", 0, 0.7198, 0.25], ["P", "4c", 0, 0.4171, 0.25], ["O", "8d", 0.1487, 0.3686, 0.003], ["O", "8d", 0.1684, 0.2061, 0.0123], ["O", "8d", 0.2375, 0.4609, 0.3909]], "relaxed_in": "r²SCAN+U (U = 1.7 eV on Mn)", "before_relaxation": {"source": "a calculated one from the Open Quantum Materials Database", "space_group": "Pbcn", "cell": {"a": 4.763, "b": 17.191, "c": 4.676}, "sites": [["Mn", "4c", 0, 0.0698, 0.25], ["Sb", "4c", 0, 0.7203, 0.25], ["P", "4c", 0, 0.4184, 0.25], ["O", "8d", 0.152, 0.3689, 0.0056], ["O", "8d", 0.1625, 0.2033, 0.0157], ["O", "8d", 0.2406, 0.4628, 0.3903]]}}, "values": {"formation_energy_eV_per_atom": -2.08, "energy_above_hull_meV_per_atom": 49, "band_gap_eV": 2.22, "gap_is_direct": false, "least_direct_gap_eV": 2.29, "density_g_per_cm3": 5.22, "volume_Å3_per_atom": 10.74, "magnetic_order": "antiferromagnetic", "kind_of_order_is_decided_in_this_method": true, "net_moment_μB_per_formula_unit": 0.0, "formation_energy_with_spin_orbit_eV_per_atom": -2.075, "band_gap_with_spin_orbit_eV": 2.23, "dimensions_of_bonding": 3, "is_polar": false, "nearest_neighbours_Å": {"P–O": 1.52, "Sb–O": 1.95, "Mn–O": 2.14}, "neighbours": {"Mn": "8 O (6 at 2.14 to 2.37 and 2 at 2.76 Å) [distorted MnO₈ triangular dodecahedron; 2 more O at 3.24 Å]", "Sb": "6 O (4 at 1.95 and 2 at 2.06 Å) [SbO₆ octahedron, angles 83 to 96°]", "P": "4 O (2 at 1.52 and 2 at 1.59 Å)", "O1": "1 P at 1.59 Å, 1 Sb at 2.06 Å (P–O–Sb 130°) and 1 Mn at 2.32 Å", "O2": "2 Sb at 1.95 Å (127° apart) and 1 Mn at 2.76 Å", "O3": "1 P at 1.52 Å and 2 Mn at 2.14 and 2.37 Å"}, "shortest_distances_of_other_pairs_Å": {"Mn–Mn": 3.34, "Sb–Sb": 3.49, "Mn–Sb": 3.57}, "lowest_mixture_of_other_formulas": [{"formula": "Mn2P2O7", "space_group": "C2/m", "share_of_atoms": 0.407, "formation_energy_eV_per_atom": -2.459}, {"formula": "MnSb2O6", "space_group": "P321", "share_of_atoms": 0.333, "formation_energy_eV_per_atom": -1.791, "structure_is_from": "the Materials Project"}, {"formula": "SbO(PO4)", "space_group": "C2/c", "share_of_atoms": 0.259, "formation_energy_eV_per_atom": -2.045, "structure_is_from": "the Materials Project"}], "energy_above_that_mixture_meV_per_atom": 49}, "notes_on_the_results": {"notes": ["Through its 8 O, Mn shares edges with 2 Mn and 2 Sb, and corners with 2 Sb and 6 P. Through its 6 O, Sb shares edges with 2 Mn, and corners with 2 Mn, 4 Sb (Sb–O–Sb 127°) and 2 P. Through its 4 O, P shares corners with 6 Mn and 2 Sb.", "Occupations of the d shells' natural orbitals, out of 1 for each spin, with U = 1.7 eV on Mn: Mn, majority 1.00 × 4, 0.99 and minority 0.08, 0.05, 0.03 × 2, 0.02."]}, "run_times": {"relaxation_and_ground_state": ["The learned potential PET-OMat, first guess at the structure, which DFT may not use (36 atoms): 9 s on 4 vCPUs (AMD EPYC).", "r²SCAN+U single point, 5 runs (36 atoms, 24 k-points, spin-polarised): from 14 s to 32 s (both of those: light settings) on 4 vCPUs (AMD EPYC), summing to 1.9 min.", "r²SCAN+U single point, 12 runs (spin-polarised): from 8 s (36 atoms, 32 k-points, light settings) to 61 s (36 atoms, 128 k-points) on 16 vCPUs (AMD EPYC), summing to 5.4 min.", "r²SCAN+U relaxation (36 atoms, 24 k-points, spin-polarised, 8 steps): 21 s on 16 vCPUs (AMD EPYC).", "r²SCAN+U single point with band energies, 3 runs (72 atoms, spin-polarised): from 36 s (8 k-points, bands at 14 k-points) to 2.2 min (64 k-points, bands at 33 k-points) on 16 vCPUs (AMD EPYC), summing to 4.3 min.", "r²SCAN+U+SOC single point with band energies (72 atoms, 8 k-points, bands at 14 k-points): 2.1 min on 16 vCPUs (AMD EPYC).", "Together these used 3.4 vCPU-hours."]}}